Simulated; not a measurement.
{"formula": "BeTe", "space_group": "F-43m", "property": "the elastic constants, and the bulk, shear and Young's moduli", "method": {"name": "small strains, starting from the crystal as relaxed in optB86b-vdW", "program": "VASP 6.6.1", "run_in": "optB86b-vdW", "as_run": ["VASP strained the relaxed crystal, in optB86b-vdW."], "in_general": "The cell is strained slightly along each independent direction, its atoms are relaxed, and the elastic constants are read from the stresses, in the ground state's own method and magnetic order. The moduli are Hill's means for a dense polycrystal at 0 K. They say how a perfect crystal gives at first, and nothing of when it yields or breaks. Our DFT code, VASP or ABINIT gives the forces and stresses, and our own scripts fit the constants to them. Outside our DFT code they also relax the atoms, and they correct VASP's stress for its cutoff."}, "notes": ["VASP strained the relaxed crystal, in optB86b-vdW."], "structure": {"cell": {"a": 5.651}, "sites": [["Be", "4a", 0, 0, 0], ["Te", "4c", 0.25, 0.25, 0.25]], "relaxed_in": "optB86b-vdW", "starting_structure": "a calculated one from the Materials Project"}, "values": {"bulk_modulus_in_GPa": 58, "shear_modulus_in_GPa": 40, "Young's_modulus_in_GPa": 98}, "notes_on_the_results": {"notes": ["Elastic constants in GPa (atoms relaxed under strains of about 1%): C₁₁ = 97.0, C₁₂ = 38.5, C₄₄ = 49.8.", "A polycrystal, by Hill's mean: bulk modulus 58.0 GPa, shear modulus 40.2 GPa, Young's modulus 98.0 GPa, Poisson's ratio 0.22."]}, "run_times": {"this_calculation": ["The learned potential PET-OMat, finite-difference Hessian to precondition DFT's relaxation, 2 runs (2 atoms): 8 s each on 4 vCPUs (AMD EPYC).", "VASP, optB86b-vdW relaxation in a fixed cell for the elastic constants, 2 runs (2 atoms, 432 k-points, 2 steps): 26 to 29 s each on 16 vCPUs (AMD EPYC).", "Together these used 16 vCPU-minutes."]}}